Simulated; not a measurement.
{"formula": "Sc2HfRu3", "space_group": "P-3m1", "property": "relaxed structure and formation energy", "method": {"name": "r²SCAN", "program": "dft", "known_error": "On alloys and other crystals with few anions or none in our tests, it missed measured formation enthalpies by 0.05 eV per atom and volumes by 1.5% on average. Its competing phases and elements may have used any of our builds. Put on one zero, their energies agreed within 0.13 meV per atom in nine of ten, but about one magnetic run in fifty ended in another state."}, "notes": ["A learned potential took the relaxation's first steps, and DFT finished it. No distortion of lower symmetry was looked for, except any that an order of spins or orbitals brings, so the crystal may be unstable against one.", "The values with spin–orbit coupling rest on a further run, with no atom moved. All the others leave it out.", "The hull is built from a list of measured and predicted phases of these elements, in the same method. Most of those were relaxed by a learned potential and then loosely by DFT, which in a few left the potential's cell as it was.", "In our tests the cohesive energies of 22 transition metals missed by 0.4 eV per atom on average, and a compound carries its elements' errors in proportion.", "The states at the Fermi level are averaged over about 0.1 eV.", "A label such as Sc1 counts that element's sites, in the structure's order.", "The formation energy is relative to hcp Sc (ferromagnetic in r²SCAN, unlike the real metal; the moments lower that metal by about 40 meV per Sc atom), hcp Hf and hcp Ru.", "Our list of phases has no other structure of this formula, so none was compared."], "values": {"formation_energy_eV_per_atom": -0.697, "energy_above_hull_meV_per_atom": 1, "cohesive_energy_eV_per_atom": 6.25, "band_gap_eV": 0.0, "states_at_fermi_level_per_eV_per_atom": 0.55, "unenhanced_sommerfeld_coefficient_mJ_per_K2_per_mol_of_atoms": 1.3, "density_g_per_cm3": 9.63, "volume_Å3_per_atom": 16.42, "magnetic_order": "none", "formation_energy_with_spin_orbit_eV_per_atom": -0.698, "band_gap_with_spin_orbit_eV": 0.0, "states_at_fermi_level_with_spin_orbit_per_eV_per_atom": 0.56, "dimensions_of_bonding": 3, "is_polar": false, "nearest_neighbours_Å": {"Hf–Ru": 2.73, "Sc–Ru": 2.75}, "neighbours": {"Sc1": "8 Ru (6 at 2.78 and 2 at 2.80 Å) and 6 Sc at 3.18 Å", "Sc2": "8 Ru (2 at 2.75 and 6 at 2.77 Å) and 6 Hf at 3.21 Å", "Sc3": "8 Ru at 2.76 to 2.80 Å, 3 Sc at 3.18 Å and 3 Hf at 3.21 Å", "Hf": "8 Ru (1 at 2.73, 3 at 2.76 and 4 at 2.78 Å) and 6 Sc at 3.21 Å", "Ru1": "5 Sc (1 at 2.75, 3 at 2.79 and 1 at 2.80 Å), 3 Hf at 2.76 Å and 6 Ru (3 at 3.19 and 3 at 3.20 Å)", "Ru2": "4 Sc (3 at 2.77 and 1 at 2.80 Å), 4 Hf at 2.78 Å and 6 Ru (3 at 3.19 and 3 at 3.20 Å)", "Ru3": "1 Hf at 2.73 Å, 7 Sc (3 at 2.76, 1 at 2.77 and 3 at 2.78 Å) and 6 Ru (3 at 3.20 and 3 at 3.23 Å)"}, "lowest_mixture_of_other_formulas": [{"formula": "Sc3HfRu4", "space_group": "R-3m", "share_of_atoms": 0.667, "formation_energy_eV_per_atom": -0.666, "structure_is_from": "Alexandria"}, {"formula": "ScHfRu2", "space_group": "Fm-3m", "share_of_atoms": 0.333, "formation_energy_eV_per_atom": -0.764, "structure_is_from": "the Materials Project"}], "energy_above_that_mixture_meV_per_atom": 1}, "structure": {"cell": {"a": 4.531, "c": 11.085}, "sites": [["Sc", "1a", 0, 0, 0], ["Sc", "1b", 0, 0, 0.5], ["Sc", "2d", "1/3", "2/3", 0.1639], ["Hf", "2d", "1/3", "2/3", 0.6679], ["Ru", "2c", 0, 0, 0.2523], ["Ru", "2d", "1/3", "2/3", 0.4169], ["Ru", "2d", "1/3", "2/3", 0.9143]], "relaxed_in": "r²SCAN", "before_relaxation": {"source": "a calculated one from the Alexandria database", "space_group": "P-3m1", "cell": {"a": 4.55, "c": 11.162}, "sites": [["Sc", "1a", 0, 0, 0], ["Sc", "1b", 0, 0, 0.5], ["Sc", "2d", "1/3", "2/3", 0.1638], ["Hf", "2d", "1/3", "2/3", 0.6679], ["Ru", "2c", 0, 0, 0.2522], ["Ru", "2d", "1/3", "2/3", 0.417], ["Ru", "2d", "1/3", "2/3", 0.914]]}}, "notes_on_the_results": {"notes": ["The relaxed crystal is itself among the listed phases, one from Alexandria.", "No lower state came from starting with parallel or opposed spins."]}, "run_times": {"relaxation_and_ground_state": ["The learned potential PET-MAD, first guess at the structure, which DFT may not use (12 atoms): 9 s on 4 vCPUs (AMD EPYC).", "r²SCAN single point, 10 runs (12 atoms): from 11 s (243 k-points, light settings) to 32 s (243 k-points, spin-polarised, light settings) on 4 vCPUs, summing to 3.5 min.", "r²SCAN single point, 2 runs (24 atoms, 128 k-points, spin-polarised, light settings): 18 to 36 s each on 16 vCPUs (AMD EPYC).", "r²SCAN relaxation (12 atoms, 243 k-points, 5 steps): 10 s on 16 vCPUs (AMD EPYC).", "r²SCAN single point with band energies (12 atoms, 243 k-points, bands at 139 k-points): 12 s on 16 vCPUs (AMD EPYC).", "r²SCAN single point with density of states (12 atoms, 144 k-points, 1,152-point k-mesh for the density of states): 16 s on 16 vCPUs (AMD EPYC).", "r²SCAN+SOC single point with density of states (12 atoms, 144 k-points, 1,152-point k-mesh for the density of states): 35 s on 16 vCPUs (AMD EPYC).", "Together these used 48 vCPU-minutes."]}}